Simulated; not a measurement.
{"material": "amorphous SiO₂/largely crystalline HfO₂ with an oxide layer of 75% Y and 25% Ga", "family": "dipole layers between amorphous silica and largely crystalline hafnia", "design": {"dopant": "Ga", "codopant": "Y", "share": 75}, "added_cations_1e14_per_cm2": {"Ga": 1.81, "Y": 5.44}, "method": "Learned potentials made this structure. NEP89 quenched the two films, and PET-MAD relaxed them, and then, with every mass set to 25 u, melted the middle of the stack at 5000 K, held it at 3200 K for 4.5 ps, cooled it to 1400 K in 9 ps and then to 100 K, and relaxed it. r²SCAN at 500 eV (PAW, Γ point, dipole correction) then relaxed it for up to 12 steps, towards 0.12 eV/Å. Atoms tagged 0 stayed where the potentials put them, and those tagged 2 moved as one body. The undoped stacks' and crystalline oxides' values were calculated beforehand in the DFT code, with the same PAW files. A threshold shift is the vacuum step of a blank, which is the same stack with a layer of HfO₂, less this stack's.", "check_against_measurements": "This method missed its check: for six elements, differences between mean shifts were 0.32 V off, where 0.25 was allowed and predicting no change gives 0.44. That supports a large change's direction, and not its size. The other quantities are unchecked. No measured shift was compared for Ga. Measured with Y alone, in other stacks: −0.14 V for 0.1 nm of its oxide, and −0.22 V for 0.7 nm (Zheng et al., IEEE Transactions on Electron Devices, 2022).", "limits": "There is no silicon channel, gate metal or fixed charge, and the layer was put at the interface by hand. The potentials have no explicit long-range electrostatics. PET-MAD's energies favour large dipoles more than r²SCAN's do, so it probably exaggerates differences between layers. The slab's free faces can set its gap. The melt's height is fixed by an assumed volume for each oxide, which the added thickness mostly repeats.", "note": "This is one small glass. Its step scatters from glass to glass by 0.6 to 1.2 V, depending on the layer, so only the mean of many is a prediction. A state's shares are as the DFT code divides it among the atoms, and another division would give other shares.", "zero_of_the_shifts": "The blank only adds HfO₂ to HfO₂, which should shift nothing, yet its vacuum step lies 0.26 ± 0.05 V from that of the stack with no layer, for an unknown cause. So the zero of these shifts is unsure by about that much, and those from the blank were mostly more negative than the measured ones. This layer's mean shift is negative from the blank and positive from the stack with no layer, so the calculation doesn't show which way it moves a threshold.", "threshold_shift_of_all_cells_V": {"mean": -0.229, "standard_error": 0.067, "cells": 128, "mean_from_the_stack_with_no_layer": 0.036}, "r2SCAN": {"vacuum_step_hafnia_less_silica_eV": -1.379, "slab_gap_eV": 4.363, "highest_filled_state_shares": {"O": 0.93, "Si": 0.0, "Hf": 0.04, "Y": 0.0, "Ga": 0.02}, "lowest_empty_state_shares": {"O": 0.47, "Si": 0.0, "Hf": 0.52, "Y": 0.01, "Ga": 0.0}, "threshold_shift_V": 0.102, "largest_force_left_eV_per_angstrom": 0.084, "dopants": {"Ga": {"effective_coordination_number": 3.9, "oxygen_bond_angstrom": 1.837, "share_of_its_oxygens_on_Si": 0.38, "share_of_its_oxygens_on_Hf": 0.62}, "Y": {"effective_coordination_number": 5.48, "oxygen_bond_angstrom": 2.296, "share_of_its_oxygens_on_Si": 0.52, "share_of_its_oxygens_on_Hf": 0.6}}, "Si_O_Si_bridges": 40, "oxygens_on_one_Si": 16, "O_O_bonds": 0}, "structure_from_the_learned_potentials": {"cell_angstrom": [10.5, 10.5, 29.0], "elements": "O O O O O O Si O Si Si Si O O O O O Si Si Si O O O O O O Si Si Si O O O Si O O O O Si O O O O Si O O O O Si Si O O Si Si O O Si O O O O O Si Si Si Si O O O Si O O O Si O O Hf O O Hf Hf Hf O O O Hf O O O O Hf O O O Hf O O Hf O O O O Hf O Hf O O Hf O O O O O O Hf Hf Hf O Hf Hf O O O Hf Hf O Hf O O O Hf O Hf O O O O O O O O Hf Hf O O Hf Y O O O O Ga O Y O O O O Y Y O Y Ga O Y O", "tags": "01000110010010111010110110011101111010000110111101110000110000011010101022221112112112212212212122211122122221112211111112221112121121212122221111111111111111111111", "positions_angstrom": [[2.609, 7.785, 8.196], [5.476, 8.005, 11.042], [5.663, 5.964, 8.413], [4.306, 8.141, 6.248], [8.296, 1.01, 6.085], [6.998, 9.772, 9.904], [9.342, 2.367, 11.13], [8.242, 5.737, 7.408], [5.286, 4.387, 8.347], [2.059, 5.74, 10.833], [10.488, 8.053, 6.362], [6.395, 3.799, 7.338], [3.014, 1.191, 12.22], [2.153, 3.563, 5.628], [5.715, 3.864, 9.86], [1.086, 9.61, 9.606], [2.731, 1.542, 15.268], [8.825, 5.439, 5.922], [1.255, 8.073, 9.055], [3.838, 4.085, 7.685], [4.884, 0.893, 10.247], [3.621, 6.163, 10.808], [0.274, 1.742, 5.918], [7.024, 4.638, 12.274], [5.381, 0.062, 12.72], [6.728, 1.001, 6.415], [0.624, 3.317, 6.162], [5.198, 6.722, 14.615], [7.644, 7.15, 9.701], [9.903, 3.402, 9.991], [6.477, 1.127, 8.043], [5.827, 0.152, 9.184], [1.652, 5.344, 12.35], [7.727, 2.473, 11.08], [5.232, 2.674, 12.089], [6.797, 8.0, 7.432], [0.838, 3.33, 9.248], [1.538, 8.068, 5.844], [9.853, 0.628, 8.113], [2.889, 5.972, 6.173], [6.051, 10.086, 5.991], [4.289, 7.246, 11.848], [1.363, 1.781, 9.362], [4.785, 4.361, 5.268], [3.104, 8.162, 12.467], [1.308, 1.388, 14.416], [4.612, 1.172, 11.843], [0.294, 0.53, 9.438], [9.567, 6.902, 5.624], [1.881, 4.327, 10.006], [9.005, 8.109, 13.192], [7.012, 8.328, 10.652], [9.976, 4.324, 5.592], [4.895, 9.647, 8.313], [7.15, 6.618, 8.225], [6.222, 2.207, 5.431], [5.03, 6.425, 13.032], [1.172, 6.971, 10.24], [7.487, 4.775, 5.159], [0.604, 3.731, 7.717], [3.409, 4.463, 6.151], [5.507, 8.925, 6.994], [6.265, 3.812, 5.717], [6.433, 3.48, 11.315], [6.677, 6.091, 15.061], [0.049, 7.833, 8.014], [10.191, 2.743, 12.484], [2.859, 7.511, 6.613], [7.903, 8.523, 12.019], [9.984, 9.557, 6.013], [9.835, 0.845, 10.712], [9.77, 0.587, 6.506], [8.78, 3.57, 21.827], [1.788, 8.822, 21.834], [7.031, 10.235, 22.312], [3.531, 1.176, 23.841], [1.516, 4.535, 17.789], [6.822, 10.042, 14.009], [2.489, 8.325, 19.837], [5.282, 2.322, 23.415], [3.425, 10.184, 20.172], [2.641, 9.043, 17.912], [3.536, 8.867, 23.792], [0.732, 8.492, 17.025], [8.749, 5.007, 17.889], [1.784, 6.1, 22.024], [7.034, 6.426, 23.836], [0.03, 9.946, 20.229], [7.032, 4.985, 22.311], [1.783, 3.572, 21.83], [4.916, 4.573, 17.682], [5.286, 3.568, 21.828], [3.532, 10.234, 22.316], [6.926, 4.929, 20.207], [8.782, 8.819, 21.83], [5.159, 4.128, 19.498], [0.034, 6.426, 23.839], [5.281, 0.848, 22.027], [7.033, 1.177, 23.837], [8.885, 4.226, 14.928], [10.31, 4.6, 16.538], [1.541, 8.446, 15.224], [8.782, 2.323, 23.412], [3.534, 3.617, 23.786], [3.393, 4.868, 20.227], [1.785, 7.571, 23.416], [1.783, 0.849, 22.026], [0.032, 1.177, 23.839], [3.534, 6.424, 23.837], [1.209, 1.914, 19.211], [8.924, 2.016, 19.128], [0.757, 7.532, 19.068], [0.033, 10.236, 22.315], [3.533, 4.985, 22.31], [9.511, 8.384, 19.714], [7.712, 7.373, 19.447], [5.957, 8.204, 19.655], [8.577, 3.853, 19.594], [5.935, 8.263, 17.653], [10.47, 4.564, 20.175], [8.108, 0.919, 13.768], [5.284, 7.572, 23.412], [1.783, 2.322, 23.414], [0.032, 8.868, 23.79], [4.832, 9.519, 16.422], [9.268, 8.69, 17.75], [4.132, 7.372, 19.758], [8.783, 0.846, 22.024], [2.574, 0.699, 18.362], [5.281, 8.82, 21.828], [5.338, 1.062, 19.695], [6.474, 2.561, 19.376], [5.284, 6.097, 22.022], [3.735, 2.372, 19.502], [7.03, 8.868, 23.787], [3.894, 6.178, 15.37], [7.033, 3.619, 23.788], [6.683, 10.057, 20.112], [0.03, 3.619, 23.786], [0.032, 4.987, 22.312], [8.783, 7.572, 23.415], [8.784, 6.098, 22.024], [2.669, 2.01, 16.819], [1.78, 3.78, 19.656], [7.931, 7.027, 17.012], [3.388, 0.056, 15.208], [9.185, 6.481, 13.309], [3.431, 2.84, 14.58], [5.333, 8.349, 14.818], [10.233, 1.445, 18.092], [4.644, 0.383, 17.967], [3.273, 4.35, 16.311], [8.242, 8.612, 14.539], [0.723, 0.042, 17.413], [1.221, 4.564, 14.988], [0.028, 8.628, 13.013], [1.94, 3.153, 12.937], [0.922, 6.598, 14.093], [10.095, 2.575, 16.647], [2.023, 9.752, 13.405], [7.841, 5.234, 13.795], [6.255, 0.109, 15.788], [9.555, 2.148, 14.544], [10.243, 6.702, 16.222]]}, "structure_after_r2SCAN": {"cell_angstrom": [10.5, 10.5, 29.0], "elements": "O O O O O O Si O Si Si Si O O O O O Si Si Si O O O O O O Si Si Si O O O Si O O O O Si O O O O Si O O O O Si Si O O Si Si O O Si O O O O O Si Si Si Si O O O Si O O O Si O O Hf O O Hf Hf Hf O O O Hf O O O O Hf O O O Hf O O Hf O O O O Hf O Hf O O Hf O O O O O O Hf Hf Hf O Hf Hf O O O Hf Hf O Hf O O O Hf O Hf O O O O O O O O Hf Hf O O Hf Y O O O O Ga O Y O O O O Y Y O Y Ga O Y O", "tags": "01000110010010111010110110011101111010000110111101110000110000011010101022221112112112212212212122211122122221112211111112221112121121212122221111111111111111111111", "positions_angstrom": [[2.609, 7.785, 8.196], [5.356, 7.996, 10.831], [5.663, 5.964, 8.413], [4.306, 8.141, 6.248], [8.296, 1.01, 6.085], [6.981, 9.79, 9.903], [9.207, 2.291, 11.034], [8.242, 5.737, 7.408], [5.286, 4.387, 8.347], [1.989, 5.683, 10.775], [10.488, 8.053, 6.362], [6.395, 3.799, 7.338], [2.883, 1.127, 12.097], [2.153, 3.563, 5.628], [5.614, 3.801, 9.829], [1.066, 9.569, 9.64], [2.491, 1.425, 15.094], [8.825, 5.439, 5.922], [1.248, 8.044, 9.053], [3.838, 4.085, 7.685], [4.827, 0.895, 10.194], [3.534, 6.112, 10.63], [0.274, 1.742, 5.918], [6.906, 4.572, 12.146], [5.249, -0.014, 12.637], [6.728, 1.001, 6.415], [0.624, 3.317, 6.162], [4.977, 6.619, 14.408], [7.64, 7.156, 9.698], [9.764, 3.289, 9.861], [6.477, 1.127, 8.043], [5.811, 0.163, 9.172], [1.633, 5.312, 12.304], [7.594, 2.364, 11.0], [5.123, 2.604, 12.07], [6.797, 8.0, 7.432], [0.751, 3.256, 9.23], [1.538, 8.068, 5.844], [9.853, 0.628, 8.113], [2.889, 5.972, 6.173], [6.051, 10.086, 5.991], [4.184, 7.229, 11.645], [1.32, 1.732, 9.386], [4.785, 4.361, 5.268], [3.003, 8.152, 12.244], [1.096, 1.266, 14.218], [4.486, 1.114, 11.781], [0.261, 0.476, 9.446], [9.567, 6.902, 5.624], [1.763, 4.223, 10.055], [8.843, 7.988, 13.122], [6.915, 8.323, 10.588], [9.976, 4.324, 5.592], [4.895, 9.647, 8.313], [7.15, 6.618, 8.225], [6.222, 2.207, 5.431], [4.924, 6.386, 12.809], [1.087, 6.898, 10.186], [7.487, 4.775, 5.159], [0.604, 3.731, 7.717], [3.409, 4.463, 6.151], [5.507, 8.925, 6.994], [6.265, 3.812, 5.717], [6.312, 3.382, 11.258], [6.441, 5.986, 14.902], [0.049, 7.833, 8.014], [10.04, 2.743, 12.364], [2.859, 7.511, 6.613], [7.669, 8.478, 12.044], [9.984, 9.557, 6.013], [9.761, 0.769, 10.693], [9.77, 0.587, 6.506], [8.327, 3.382, 21.615], [1.334, 8.633, 21.622], [6.577, 10.046, 22.1], [3.077, 0.987, 23.629], [1.208, 4.404, 17.618], [6.728, 9.91, 13.841], [2.061, 8.134, 19.635], [4.829, 2.134, 23.203], [2.974, 10.007, 19.972], [2.172, 8.879, 17.756], [3.082, 8.678, 23.58], [0.356, 8.373, 16.819], [8.398, 4.87, 17.691], [1.33, 5.911, 21.812], [6.58, 6.237, 23.624], [-0.426, 9.806, 20.008], [6.579, 4.796, 22.099], [1.33, 3.383, 21.618], [4.58, 4.461, 17.5], [4.832, 3.38, 21.616], [3.078, 10.046, 22.103], [6.49, 4.775, 19.999], [8.329, 8.631, 21.618], [4.735, 3.966, 19.308], [-0.42, 6.237, 23.626], [4.828, 0.659, 21.814], [6.579, 0.988, 23.625], [8.636, 4.103, 14.793], [10.007, 4.487, 16.404], [1.297, 8.327, 15.068], [8.328, 2.134, 23.2], [3.08, 3.429, 23.574], [2.958, 4.698, 20.025], [1.331, 7.382, 23.204], [1.329, 0.661, 21.814], [-0.422, 0.989, 23.627], [3.081, 6.235, 23.625], [0.809, 1.727, 18.997], [8.511, 1.877, 18.888], [0.312, 7.365, 18.891], [-0.421, 10.048, 22.103], [3.079, 4.796, 22.098], [9.077, 8.238, 19.49], [7.29, 7.212, 19.225], [5.537, 8.046, 19.402], [8.143, 3.697, 19.372], [5.585, 8.11, 17.412], [10.042, 4.369, 19.96], [8.052, 0.731, 13.566], [4.83, 7.383, 23.2], [1.329, 2.134, 23.202], [-0.422, 8.679, 23.578], [4.649, 9.473, 16.177], [8.875, 8.567, 17.539], [3.718, 7.204, 19.5], [8.329, 0.658, 21.812], [2.175, 0.515, 18.152], [4.827, 8.631, 21.615], [4.922, 0.909, 19.519], [6.061, 2.397, 19.189], [4.83, 5.908, 21.81], [3.327, 2.203, 19.302], [6.577, 8.68, 23.575], [3.648, 6.029, 15.085], [6.579, 3.43, 23.576], [6.255, 9.884, 19.912], [-0.424, 3.43, 23.573], [-0.421, 4.798, 22.1], [8.33, 7.383, 23.203], [8.33, 5.91, 21.812], [2.37, 1.861, 16.645], [1.364, 3.593, 19.461], [7.587, 6.893, 16.795], [3.167, -0.053, 15.016], [9.008, 6.363, 13.17], [3.206, 2.731, 14.439], [5.129, 8.239, 14.626], [9.831, 1.275, 17.896], [4.268, 0.167, 17.798], [2.966, 4.247, 16.124], [8.121, 8.464, 14.504], [0.326, -0.081, 17.138], [0.944, 4.41, 14.838], [-0.151, 8.498, 12.856], [1.783, 3.077, 12.765], [0.727, 6.462, 13.992], [9.813, 2.465, 16.495], [1.815, 9.633, 13.225], [7.654, 5.148, 13.676], [6.115, 0.015, 15.612], [9.397, 2.058, 14.386], [9.961, 6.565, 16.047]]}, "run_times": ["melt and quench of 2 cells with the learned potential PET-MAD, 64 runs (164 atoms): 2,831 to 5,038 s each on 4 vCPUs (AMD EPYC, Intel Xeon).", "r²SCAN relaxation, 128 runs (164 atoms): 103 to 878 s each on 16 vCPUs (AMD EPYC, Intel Xeon).", "HSE06 single point, 4 runs (164 atoms): 434 to 702 s each on 16 vCPUs (AMD EPYC, Intel Xeon)."]}